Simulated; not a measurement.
{"formula": "Ag12Au6Al", "space_group": "R-3", "property": "Mössbauer parameters", "of": {"nucleus": "197Au"}, "method": {"name": "r²SCAN", "program": "dft", "known_error": "Those of linear gold(I) were 11 to 38% too small, and those of square-planar gold(III) up to 1.9 mm/s off, most of all where the measured one is near zero."}, "notes": ["Spin–orbit coupling is left out, which can move the gradients at and beside Au. In our tests it moved some heavy elements' by next to nothing, and Bi's in Bi₂Se₃ by over half."], "values": {"sites": {"Au": {"isomer_shift_mm_per_s": null, "quadrupole_splitting_mm_per_s": 1.27, "Vzz_1e21_V_per_m2": 11.2, "asymmetry": 0.63, "Vzz_axis": "at 75° to its shortest bond (to Al)"}}}, "structure": {"cell": {"a": 9.804, "c": 12.184}, "sites": [["Ag", "18f", 0.0355, 0.1826, 0.8081], ["Ag", "18f", 0.0639, 0.8532, 0.4115], ["Au", "18f", 0.0326, 0.4411, 0.7066], ["Al", "3a", 0, 0, 0]], "relaxed_in": "r²SCAN", "starting_structure": "a calculated one from the Alexandria database"}, "ground_state": {"method": "r²SCAN", "program": "dft", "energy_above_hull_meV_per_atom": 52, "magnetic_order": "none"}, "notes_on_the_results": {"notes": ["The parameters are for atoms at rest. Velocities are for the γ ray of 77.3 keV. The splitting has the sign of eQVzz, for the ground level's tabulated quadrupole moment Q of +547 mb (Stone, IAEA, INDC(NDS)-0833, 2021).", "At Au the isomer shift comes out as +1.70 mm/s.", "By Löwdin's projections in the DFT code, Au's d orbitals hold 9.77 electrons, and dxy + dx²−y² − (dxz + dyz)/2 − dz² is −0.04, with z along the axis of Vzz. These counts move charge from anions to cations, so they compare only between sites with like neighbours, and to about 0.03 electron. A positive imbalance makes Vzz more positive, but uneven p orbitals, which aren't counted, often outweigh it.", "The isomer shift is against a source in Pt, from the density at the nucleus by a straight line that is fitted to the measured shifts of 12 sites. It misses those by nearly a fifth of their range, so the shift isn't given as a value."]}, "run_times": {"this_property": ["r²SCAN single point with electric field gradients (19 atoms, 648 k-points): 37 s on 16 vCPUs (Intel Xeon).", "r²SCAN single point with electric field gradients on a coarser k-mesh as a check (19 atoms, 250 k-points): 1.9 min on 4 vCPUs (Intel Xeon).", "r²SCAN single point (19 atoms, 250 k-points): 41 s on 16 vCPUs (Intel Xeon).", "Together these used 28 vCPU-minutes."]}}